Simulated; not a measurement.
{"formula": "Zr2MnCoIr2Al2", "space_group": "P-4m2", "property": "magnetocrystalline anisotropy and orbital moments", "method": {"name": "r²SCAN with spin–orbit coupling, in the projected form, by second variation, summed by tetrahedra", "program": "dft", "known_error": "On 20 ferromagnetic metals in our tests, given their measured structures and orders, it had the measured easy direction for 16 and the anisotropy constant within a factor of two for 10, but another order can reverse its sign. r²SCAN has no unique form for spins that can tilt. On 60 random magnets with small cells, in the DFT code but with smearing, older PAW data and coarser k-meshes, the spin–orbit part in its multicollinear form, which we trust less, differed from the projected form's by a median of 21%, and had the other sign for 6. In the projected form, second variation came within 10% of self-consistent runs for 56 of the 58 of those that had both."}, "notes": ["In the calculated order, spins are parallel out to 4.43 Å, and opposed in all of the Co–Mn pairs at 4.47 Å and in none of the Co–Co pairs at 6.27 Å. The real crystal's pattern can be another.", "With so heavy an element, second variation can be a third off a self-consistent result.", "The anisotropy is for 0 K, and includes the dipolar energy. We haven't tested the orbital moments against measurements.", "An element's sites are numbered as they come in the structure.", "The remaining notes are on the crystal's structure and ground state.", "r²SCAN puts the magnetic metals Cr, Fe and Co too low in energy beside many of their compounds, so one that has been made can seem unstable, most of all where that element is among its competing phases.", "r²SCAN can give a metal moments that are too large, or that the real one lacks, and can choose the wrong order."], "values": {"anisotropy_constant_MJ_per_m3": -4.31, "anisotropy_energy_meV_per_magnetic_atom": -1.7, "easy_plane_at_right_angles_to": "c", "direction_is_clear_of_the_k_point_error": true, "spin_magnetisation_T": 0.19, "orbital_moments_μB": {"spins along c": {"Zr": -0.008, "Mn": 0.023, "Co": 0.037, "Ir1": 0.023, "Ir2": 0.015}, "spins along a": {"Zr": -0.012, "Mn": 0.021, "Co": 0.04, "Ir1": 0.008, "Ir2": -0.005}}}, "structure": {"cell": {"a": 4.431, "c": 6.362}, "sites": [["Zr", "2g", 0, 0.5, 0.256], ["Mn", "1a", 0, 0, 0], ["Co", "1c", 0.5, 0.5, 0.5], ["Ir", "1b", 0.5, 0.5, 0], ["Ir", "1d", 0, 0, 0.5], ["Al", "2g", 0, 0.5, 0.7403]], "relaxed_in": "r²SCAN", "starting_structure": "a calculated one from the Open Quantum Materials Database"}, "ground_state": {"method": "r²SCAN", "program": "dft", "energy_above_hull_meV_per_atom": 57, "magnetic_order": "ferrimagnetic"}, "notes_on_the_results": {"notes": ["Spin–orbit coupling is added to the collinear state by second variation. In r²SCAN the spin moments within atomic spheres are Zr −0.05, Mn 3.77, Co −1.68, Ir1 0.09 μB. The magnetic atoms are taken to be those of Mn and Co.", "The spins lie in the plane at right angles to c. Along c they cost 1.68 meV per magnetic atom more, so K = −4.31 MJ/m³, to within about 0.15 from the k-points and how they are summed.", "In meV per magnetic atom, the energy along a less that along c is made of −1.56 from spin–orbit coupling in second variation with smearing, −0.10 from removing the smearing and −0.02 from the dipolar fields between the atoms (without a sample's shape). Half the change in each element's spin–orbit energy is Zr −0.13, Mn −0.02, Co −0.03, Ir −1.24, Al +0.01. That splits what two elements cause together equally between them, and would add up to the first part if second order were exact.", "Orbital moments are means over a site's atoms, projected on orthogonalised (Löwdin) atomic orbitals, in second variation, and positive where parallel to the atom's spin.", "The anisotropy field 2|K|/M would be 55.7 T, but no field, magnetic hardness or energy product is given as a value where μ₀M is under 0.2 T.", "The dipolar part is summed over the spin density of the run without spin–orbit coupling. It leaves out each atom's field on itself, taking an atom to be all the points that lie nearest to it.", "In its projected form, r²SCAN sees the spin density only along the direction that is being tested, so a tilt of the spins away from that direction has no exchange field.", "The finest k-mesh has 3,456 points. The directions' energies are summed on it by tetrahedra, which have no smearing but converge more slowly with the k-mesh. The density, the spin and orbital moments and the elements' shares have a Gaussian smearing of 0.1 eV. The PAW data and the cutoff, of 627 eV, are the defaults of the DFT code."]}, "run_times": {"this_property": ["r²SCAN single point (8 atoms, 432 k-points, spin-polarised): 80 s on 4 vCPUs (Intel Xeon).", "NumPy and SciPy, dipolar sum over the spin density: 8 s on 4 vCPUs (Intel Xeon).", "r²SCAN single point with force-theorem magnetic anisotropy, continued from the converged state (8 atoms, 432 k-points, 3,456-point k-mesh for the non-self-consistent bands, spin-polarised): 9.8 min on 4 vCPUs (Intel Xeon).", "Together these used 45 vCPU-minutes."]}}